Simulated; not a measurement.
{"fragment": "cyclo[CH2CHCHCH2CHCHCHCH]", "formula": "C8H10", "face": "Cu(111)", "about": "Part of a network of reactions for the thermal atomic layer deposition of Cu on itself. The slab was cut from the crystal at rev-vdW-DF2's lattice (a = 3.608 Å), and is 6.2 Å thick, with its lowest 50% of atoms held. In rev-vdW-DF2's tests of this slab with Cl, CO and an adatom, a finer k-mesh than the energies' moved an energy of adsorption by up to 0.02 eV (1.4%), a wider cell (where the site was the same) by 0.03 eV (2.2%), and more held layers by 0.04 eV (3.0%), where the percentages are of those energies' mean size.", "method": "Plane-wave PAW DFT. rev-vdW-DF2 made the structures and vibrations, from starts that learned potentials proposed, and r²SCAN+rVV10, optB88-vdW and RPBE are single points on those structures. optB88-vdW is close kin to rev-vdW-DF2, so their agreement shows little, and RPBE has no dispersion, so it binds large fragments too weakly. A star marks what is adsorbed. Each fragment is alone in its cell on a clean face, where a film that grows is crowded and rough. Energies are electronic, with no zero-point energy unless they say so. The slab is Cu64, with its lowest 32 atoms held, in a cell of 0.90 nm² by 25 Å, with a dipole correction. Its k-mesh is 2×2 shifted for structures and 4×4 shifted for energies, which are extrapolated from a Gaussian smearing of 0.2 eV. Each energy had a search for lower electronic states. rev-vdW-DF2's also tested for a magnet, and the other methods have spin only where it found one. Free molecules and solids were relaxed in rev-vdW-DF2 too, in cells and meshes of their own, and each method has one cutoff for them and the slab. Atoms count as bonded within 1.22 times the sum of their covalent radii plus 0.1 Å, and hollows of different stacking aren't told apart. Wavenumbers are with the slab held still, so by the reduced mass the stretch of a bond to one of its atoms is too low, by up to about half where that atom is much the lighter.", "search": "The learned potential PET-MAD relaxed 112 starts, which were made by docking it at random sites. It then tried 96 changes to the lowest. Another learned potential relaxed 144 more starts. DFT relaxed 3 of the proposed structures.", "known_errors": ["Against 9 binding energies of H, O and small molecules on Ru, Rh and Ir, derived from measurements, the mean absolute error was 0.33 eV (29% of the mean size) in rev-vdW-DF2, 0.49 (43%) in r²SCAN+rVV10, 0.33 (29%) in optB88-vdW and 0.29 (25%) in RPBE. In rev-vdW-DF2, all of them were too strong. RPBE's error is mostly that of NH₃ and two alkanes, which it binds too weakly or not at all. In rev-vdW-DF2, 7 differences between them of over 0.2 eV (0.61 on average) were 25% off, and 100% had the right sign. So rev-vdW-DF2 missed our pass mark (0.2 eV and 25%, with differences under 50% off and 85% right in sign). Trends between faces are barely tested. No measured case had a halogen, a precursor or a large ligand, or was on Mo or a compound.", "A random 75 early fragments were searched again, about three times as hard and from another seed. In rev-vdW-DF2 that found a state over 0.1 eV lower (3% of a mean formation energy) in 6 of them, by at most 0.8 eV. The larger ones among them had had about 50 to 65 starts on PET-MAD, where later ones have 112."], "first_starts_that_became_something_else_on_PET-MAD": {"[CH]1[CH][CH]2[CH][CH2][CH][CH]2[CH2]1*": 1, "[CH]1[CH][CH2][CH]2[CH][CH]2[CH][CH2]1*": 1}, "adsorption_energy_eV": {"reaction": "cyclo[CH2CHCHCH2CHCHCHCH](g) → cyclo[CH2CHCHCH2CHCHCHCH]*", "rev-vdW-DF2": -0.81, "r²SCAN+rVV10": -1.36, "optB88-vdW": -0.77, "RPBE": 1.03, "range": "2.39 eV, 241% of their mean size (0.59 eV without RPBE)", "signs": "differ, but only by RPBE's"}, "formation_energy_eV": {"reaction": "8 CH4(g) → cyclo[CH2CHCHCH2CHCHCHCH]* + 11 H2(g)", "rev-vdW-DF2": 8.64, "r²SCAN+rVV10": 9.27, "optB88-vdW": 8.59, "RPBE": 11.52, "range": "2.93 eV, 31% of their mean size (0.68 eV without RPBE)", "signs": "agree"}, "desorption": {"about": "Whole, by detailed balance with an ideal gas, assuming that every collision sticks with no barrier, on 15 sites a nm². It may react sooner. The adsorbate's atoms vibrate harmonically on a rigid slab, with imaginary modes and those under 50 cm⁻¹ raised to that, which understates the entropy of what is loosely bound.", "°C": [200, 300, 400], "rev-vdW-DF2_zero_point_change_on_adsorbing_eV": -0.02, "free_energy_of_adsorption_at_10_Pa_eV": {"rev-vdW-DF2": [0.51, 0.78, 1.05], "r²SCAN+rVV10": [-0.04, 0.23, 0.5], "optB88-vdW": [0.55, 0.82, 1.09]}, "log10_rate_constant_per_s": {"rev-vdW-DF2": [9.3, 10.7, 11.6], "r²SCAN+rVV10": [3.5, 5.9, 7.6], "optB88-vdW": [9.7, 11.1, 12.0], "range": [6.2, 5.2, 4.4]}, "unbound_at_this_structure_or_too_weakly_bound_for_a_rate_in": ["RPBE"]}, "in_rev-vdW-DF2": {"bonded": "C to 1 Cu (×6)", "bonds_to_the_slab_Å": {"C1–Cu(s)": [2.24], "C3–Cu(s)": [2.29], "C5–Cu(s)": [2.21], "C10–Cu(s)": [2.3], "C12–Cu(s)": [2.29], "C17–Cu(s)": [2.24]}, "own_bonds_Å": {"C1–C3": 1.45, "C3–C5": 1.4, "C5–C7": 1.51, "C7–C10": 1.5, "C10–C12": 1.37, "C12–C14": 1.5, "C1–C17": 1.4, "C14–C17": 1.51}, "bader_charge_e": -0.25, "bader_charges_e": {"C1": -0.11, "C3": -0.11, "C5": -0.1, "C7": 0.06, "C10": -0.09, "C12": -0.09, "C14": 0.05, "C17": -0.1}, "work_function_eV": {"clean": 5.02, "with_it": 3.69}, "d_band_centre_of_the_bonded_atoms_when_clean_eV": -2.44, "largest_move_of_a_slab_atom_Å": 0.2, "wavenumbers_cm-1": "52 71 77 128 135 187 195 199 269 283 363 455 498 568 650 693 714 728 756 803 821 851 888 896 921 929 997 1053 1064 1179 1182 1224 1254 1269 1329 1333 1345 1377 1399 1403 1407 1472 1490 1539 2828 2832 2957 2967 2971 2972 2980 2986 3026 3028", "poses_and_their_eV_above_it_on_the_structures_mesh": [["C to 1 Cu (×6)", 0.0], ["C to 1 Cu (×6)", 0.04], ["C to 1 Cu (×3)", 0.08]], "structure_Å": "C1 0.00 0.00 2.23; H2 -1.09 0.12 2.22; C3 0.68 1.28 2.23; H4 -0.03 2.12 2.20; C5 2.01 1.68 2.37; H6 2.13 2.76 2.50; C7 3.18 0.91 2.95; H8 4.03 1.61 2.99; H9 2.91 0.68 4.01; C10 3.68 -0.37 2.33; H11 4.77 -0.39 2.17; C12 3.04 -1.58 2.32; H13 3.68 -2.46 2.16; C14 1.70 -1.90 2.92; H15 1.59 -2.99 2.91; H16 1.74 -1.60 3.99; C17 0.41 -1.33 2.36; H18 -0.43 -2.02 2.49; Cu(s) 0.35 -0.83 0.19; Cu(s) 1.69 1.51 0.19; Cu(s) 3.01 -0.80 0.17"}, "run_times": ["a search for a fragment's poses with the learned potential PET-MAD (82 atoms): 587 s on 16 vCPUs (Intel Xeon).", "relaxations with a learned potential, and not DFT (82 atoms): 33 s on one shared H100.", "rev-vdW-DF2 relaxation of a slab, 4 runs (64 to 82 atoms): 33 to 534 s each on 16 vCPUs (AMD EPYC, Intel Xeon).", "rev-vdW-DF2 single point on a slab, with a search for lower electronic states, 4 runs (64 to 82 atoms): 22 to 699 s each on 16 vCPUs (AMD EPYC, Intel Xeon).", "r²SCAN+rVV10 single point on a slab, with a search for lower electronic states, 2 runs (64 to 82 atoms): 210 to 631 s each on 16 vCPUs (AMD EPYC, Intel Xeon).", "optB88-vdW single point on a slab, with a search for lower electronic states, 2 runs (64 to 82 atoms): 73 to 100 s each on 16 vCPUs (AMD EPYC, Intel Xeon).", "RPBE single point on a slab, with a search for lower electronic states, 2 runs (64 to 82 atoms): 50 to 55 s each on 16 vCPUs (AMD EPYC).", "rev-vdW-DF2 force constants of an adsorbate by finite differences in the DFT code, 3 runs (82 atoms): 669 to 1,070 s each on 16 vCPUs (AMD EPYC, Intel Xeon)."]}